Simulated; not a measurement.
{"series": "Pd on Si's site in different crystals, at a charge of +2, as a scatterer of heat", "what_changes": "the host, in order of its own conductivity", "about": "These values are gathered from the members' own records, and the series may have further members that aren't given here. A pair of members is compared in the methods that have both. The methods disagree on it if two put it in opposite orders, each by more than any stated margin, and it's otherwise too close to tell if one is within that margin. Signs are counted likewise. A percentage is null where the mean size is within the margin. Agreement between methods doesn't show that they're right.", "quantities": [{"quantity": "the thermal resistivity that 1e20 defects per cm³ add at 300 K, in m K/kW", "methods_and_checks": ["Each value is from VASP's force constants in that method, our T-matrix for one defect, and phono3py's Boltzmann equation, with our own sum over the three lowest branches. HSE06 and PBEsol take part of their force constants from r²SCAN, so the three aren't independent. Scattering by free carriers is left out, and for dopants that give them the measured added resistivity is typically four times r²SCAN's. For other impurities r²SCAN's is typically off by a factor of 1.6, either way. Both missed our pass mark of 1.5. Defects nearly always lower the conductivity, so the tally of signs says little here."], "members": [{"member": "4H-SiC", "note": "It's at 2b (0.3333, 0.6667, 0.25).", "r²SCAN": 4.16, "HSE06": 4.11, "PBEsol": 4.49}, {"member": "3C-SiC", "r²SCAN": 3.37, "HSE06": 3.38, "PBEsol": 3.69}], "agreement": {"all methods": {"on_each_member's_sign": {"agree": 2, "disagree": 0}, "on_each_pair's_order": {"agree": 1, "disagree": 0}}, "HSE06 against r²SCAN": {"on_each_member's_sign": {"agree": 2, "disagree": 0}, "on_each_pair's_order": {"agree": 1, "disagree": 0}, "mean_difference": -0.02, "mean_absolute_difference_as_percent_of_the_mean_size": 0.8, "mean_absolute_difference_in_changes_between_members_as_percent_of_their_mean_size": 7.6}, "PBEsol against r²SCAN": {"on_each_member's_sign": {"agree": 2, "disagree": 0}, "on_each_pair's_order": {"agree": 1, "disagree": 0}, "mean_difference": 0.325, "mean_absolute_difference_as_percent_of_the_mean_size": 8.6, "mean_absolute_difference_in_changes_between_members_as_percent_of_their_mean_size": 1.3}}}, {"quantity": "the fall in the conductivity, as a mean over directions, at 300 K with 1e20 defects per cm³, in per cent", "methods_and_checks": ["Each value is from VASP's force constants in that method, our T-matrix for one defect, and phono3py's Boltzmann equation, with our own sum over the three lowest branches. HSE06 and PBEsol take part of their force constants from r²SCAN, so the three aren't independent. Scattering by free carriers is left out, and for dopants that give them the measured added resistivity is typically four times r²SCAN's. For other impurities r²SCAN's is typically off by a factor of 1.6, either way. Both missed our pass mark of 1.5. Defects nearly always lower the conductivity, so the tally of signs says little here."], "members": [{"member": "4H-SiC", "note": "It's at 2b (0.3333, 0.6667, 0.25).", "r²SCAN": 63.1, "HSE06": 65.1, "PBEsol": 65.1}, {"member": "3C-SiC", "r²SCAN": 61.7, "HSE06": 63.6, "PBEsol": 63.0}], "agreement": {"margin": 1.0, "all methods": {"on_each_member's_sign": {"agree": 2, "disagree": 0}, "on_each_pair's_order": {"agree": 1, "disagree": 0}}, "HSE06 against r²SCAN": {"on_each_member's_sign": {"agree": 2, "disagree": 0}, "on_each_pair's_order": {"agree": 1, "disagree": 0}, "mean_difference": 1.95, "mean_absolute_difference_as_percent_of_the_mean_size": 3.1, "mean_absolute_difference_in_changes_between_members_as_percent_of_their_mean_size": 7.1}, "PBEsol against r²SCAN": {"on_each_member's_sign": {"agree": 2, "disagree": 0}, "on_each_pair's_order": {"agree": 1, "disagree": 0}, "mean_difference": 1.65, "mean_absolute_difference_as_percent_of_the_mean_size": 2.6, "mean_absolute_difference_in_changes_between_members_as_percent_of_their_mean_size": 50.0}}}, {"quantity": "the guest's mean stiffness against being moved alone, as a change in per cent from that of the atom that it replaces", "methods_and_checks": ["Each value is from VASP's force constants in that method, our T-matrix for one defect, and phono3py's Boltzmann equation, with our own sum over the three lowest branches. HSE06 and PBEsol take part of their force constants from r²SCAN, so the three aren't independent. Scattering by free carriers is left out, and for dopants that give them the measured added resistivity is typically four times r²SCAN's. For other impurities r²SCAN's is typically off by a factor of 1.6, either way. Both missed our pass mark of 1.5."], "members": [{"member": "4H-SiC", "note": "It's at 2b (0.3333, 0.6667, 0.25).", "r²SCAN": -38.0, "HSE06": -39.0, "PBEsol": -36.0}, {"member": "3C-SiC", "r²SCAN": -38.0, "HSE06": -39.0, "PBEsol": -36.0}], "agreement": {"margin": 2.0, "all methods": {"on_each_member's_sign": {"agree": 2, "disagree": 0}, "on_each_pair's_order": {"agree": 0, "disagree": 0, "too_close_to_tell": 1}}, "HSE06 against r²SCAN": {"on_each_member's_sign": {"agree": 2, "disagree": 0}, "on_each_pair's_order": {"agree": 0, "disagree": 0, "too_close_to_tell": 1}, "mean_difference": -1.0, "mean_absolute_difference_as_percent_of_the_mean_size": 2.6, "mean_absolute_difference_in_changes_between_members_as_percent_of_their_mean_size": null}, "PBEsol against r²SCAN": {"on_each_member's_sign": {"agree": 2, "disagree": 0}, "on_each_pair's_order": {"agree": 0, "disagree": 0, "too_close_to_tell": 1}, "mean_difference": 2.0, "mean_absolute_difference_as_percent_of_the_mean_size": 5.3, "mean_absolute_difference_in_changes_between_members_as_percent_of_their_mean_size": null}}}]}